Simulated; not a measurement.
{"formula": "CoRh3", "space_group": "P-6m2", "property": "orbital make-up of the electronic states", "method": {"name": "r²SCAN, with Löwdin's projections of the states", "program": "our DFT code", "known_error": "In our tests on 61 crystals, our DFT code and VASP agreed within 0.05 eV on a centre and 1 point on a share nine times in ten, but another choice of orbitals often changes a share by 10 to 60% of itself, and typically moves a centre by 0.1 eV, or by 0.3 for an early metal's d and 0.7 for a metal's p."}, "notes": ["Our DFT code projects the states on free atoms' orbitals, made orthogonal by Löwdin's method, and our own script averages over energy, so counts and shares are approximate.", "A shell's centre is the mean energy of the middle 80% of its filled states, over all its element's atoms, and its marks are the means around their 10% and 90% points. Its count includes its share of the bonds, so a formally empty shell has one too.", "Energies are from the Fermi level, and states are counted down to −12 eV. A shell may have gaps between its marks, so its centre is a mean and needn't be a level. Weight in a distant band can pull a mark far out, and the centre too.", "Densities of states are of both spins, and are converged to about 5%, except beside narrow peaks and in dips. Those at the Fermi level are averaged over about 0.1 eV, so beside a steep edge they take in its tail.", "The rest of the states lies in shells that aren't named, such as most elements' outer s, or in no orbital, as between the atoms. Most metals' empty p shells aren't projected on, so their neighbours' counts and shares take in part of that weight.", "The remaining notes are on the crystal's structure and ground state.", "r²SCAN puts the magnetic metals Cr, Fe and Co too low in energy beside many of their compounds, so one that has been made can seem unstable, most of all where that element is among its competing phases.", "r²SCAN can give a metal moments that are too large, or that the real one lacks, and can choose the wrong order."], "caution": "The crystal's structure or ground state is in some doubt; see the notes after the results.", "values": {"filled_shells": {"Co 3d": {"electrons_per_atom": 7.6, "centre_eV": -2.86, "lower_mark_eV": -5.0, "upper_mark_eV": -0.8}, "Rh 4d": {"electrons_per_atom": 8.2, "centre_eV": -3.12, "lower_mark_eV": -5.5, "upper_mark_eV": -0.7}}, "states_at_the_fermi_level_per_eV_per_atom": 1.11, "mean_states_per_eV_per_atom_in_ranges_from_the_fermi_level": {"−1.5 to 0 eV": 1.25, "−0.3 to 0 eV": 1.1, "0 to 0.3 eV": 1.2, "0 to 1.5 eV": 1.09}, "shares_at_the_fermi_level_percent": {"Rh 4d": 77, "Co 3d": 17, "the rest": 6}, "states_at_the_fermi_level_per_eV_per_atom_of_its_element": {"Co 3d": 0.75, "Rh 4d": 1.15}}, "structure": {"cell": {"a": 2.673, "c": 8.534}, "sites": [["Co", "1a", 0, 0, 0], ["Rh", "1b", 0, 0, 0.5], ["Rh", "2h", "1/3", "2/3", 0.2391]], "relaxed_in": "r²SCAN", "starting_structure": "a calculated one from the Alexandria database"}, "ground_state": {"method": "r²SCAN", "program": "our DFT code", "energy_above_hull_meV_per_atom": 42, "magnetic_order": "antiferromagnetic"}, "notes_on_the_results": {"notes": ["Within 1.5 eV of the Fermi level the density of states, per eV and atom and averaged over about 0.1 eV, is highest (1.63) at +1.00 eV. Within 1.5 eV of the Fermi level it is lowest (0.31) at the upper end of that range.", "The remaining notes are on the crystal's structure and ground state.", "Another structure of this formula, one built by analogy with a form of FeRh₃, in space group P6_3/mmc, lies 26 meV per atom below the crystal."]}, "run_times": {"this_property": ["Our DFT code, r²SCAN single point with density of states (8 atoms, 675 k-points, 3,136-point k-mesh for the density of states, spin-polarised): 65 s on 16 vCPUs (Intel Xeon)."]}}